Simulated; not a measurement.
{"formula": "BaW2O6(TeO3)", "space_group": "Pnma", "property": "refractive index and optical absorption", "method": {"name": "r²SCAN by independent particles, moved to HSE06's gap, without excitons, local fields, phonons or spin–orbit coupling", "program": "dft", "known_error": "In our tests on 54 crystals with direct gaps over 1.2 eV, it missed the refractive index measured below the gap by 3% on average, while Abbe numbers were about a quarter too high, and absorption near the edge was often only half the measured."}, "notes": ["If p, d or f levels of W and Te form a band edge, spin–orbit coupling mixes them, which can brighten a weak or forbidden transition, though not one that parity forbids.", "The onsets share the error of HSE06's gap. In our tests on 35 oxides of early transition metals to which it gave over 4 eV, HSE06's gap was always wider than the measured one, mostly an edge of absorption, by 1.0 eV on average.", "Coordinates of k are in the reciprocal axes of the conventional cell.", "The remaining notes are on the crystal's structure and ground state.", "In a wide-gap oxide of Ti, V, Nb, Ta, Mo or W, the gap in r²SCAN is typically 0 to 15% below the measured edge of absorption, by our tests.", "With spin–orbit coupling a gap in r²SCAN is usually too narrow, so it needn't be nearer the real one than the gap without."], "caution": "Some of these results are doubtful; see the notes after them.", "structure": {"cell": {"a": 14.033, "b": 5.594, "c": 9.883}, "sites": [["Ba", "4c", 0.1071, 0.25, 0.0579], ["W", "4c", 0.1721, 0.25, 0.4512], ["W", "4c", 0.4796, 0.25, 0.7702], ["Te", "4c", 0.3681, 0.25, 0.2007], ["O", "4c", 0.0694, 0.25, 0.5691], ["O", "4c", 0.2442, 0.25, 0.2749], ["O", "4c", 0.441, 0.25, 0.5984], ["O", "8d", 0.0825, 0.0016, 0.8078], ["O", "8d", 0.087, 0.002, 0.332], ["O", "8d", 0.2348, 0.0094, 0.5209]], "relaxed_in": "r²SCAN", "starting_structure": "a calculated one from the Materials Cloud three-dimensional crystals database, as copied in the data set Massive Atomic Diversity"}, "values": {"refractive_index_at_long_wavelengths": 2.09, "electronic_permittivity": 4.35, "refractive_index_at_589_nm": 2.15, "refractive_index_at_589_nm_by_polarisation": {"along a": 2.11, "along b": 2.23, "along c": 2.1}, "birefringence_at_long_wavelengths": 0.116, "birefringence_at_589_nm": 0.13, "abbe_number": 24, "onset_of_direct_absorption_at_1_per_μm_eV": 4.32, "onset_above_band_gap_eV": 0.06, "onset_of_direct_absorption_at_10_per_μm_eV": 4.52, "direct_absorption_at_589_nm_per_μm": 0, "efficiency_of_an_ideal_solar_cell_0.5_μm_thick_by_direct_absorption_percent": 0.0}, "ground_state": {"method": "r²SCAN", "program": "dft", "energy_above_hull_meV_per_atom": 0, "magnetic_order": "none"}, "notes_on_the_results": {"notes": ["Every transition is moved up by 0.91 eV, which makes the least direct gap 4.29 eV, as in HSE06. The band gap in HSE06 is 4.26 eV, and without phonons nothing is absorbed between the two.", "The transition across r²SCAN's least direct gap, at a point near k = (0, 0.2, 0), is forbidden or nearly so: its Kane energy 2|p|²/m is under 0.01 eV. The first transition at that point whose mean Kane energy is 1 eV or more lies 0.85 eV higher.", "The polarisations' onsets lie close together: their spread, from where one reaches 1 per μm to where all do, is 0.03 eV.", "Up to 11 eV, the mean ε₂, smoothed by 0.1 eV, has peaks of 0.81 at 4.5 eV, 7.3 at 6.7 eV and 4.0 at 7.9 eV.", "Spin–orbit coupling, which is left out, narrows the least direct gap by 0.08 eV, and may move the onsets by as much.", "The remaining notes are on the crystal's structure and ground state.", "The ground state's band edges weren't searched for again with spin–orbit coupling, so its gap with that may be too wide."]}, "run_times": {"this_property": ["HSE06 single point with band energies (52 atoms, 8 k-points, bands at 6 k-points): 48 s on 32 vCPUs (AMD EPYC).", "r²SCAN single point with independent-particle optics (52 atoms, 30 k-points, 438 bands, k·p interpolation between the k-points): 83 s on 16 vCPUs (AMD EPYC).", "r²SCAN single point with independent-particle optics (52 atoms, 30 k-points, 1 k-point for the optics, 143 empty bands): 54 s on 16 vCPUs (AMD EPYC).", "Together these used 62 vCPU-minutes."]}}